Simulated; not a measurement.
{"series": "exchange with a surface group, as the face changes (reaction: In(CH₃)₃(g) + H* → In(CH₃)₂* + CH₄(g); crystal: AlN; cover of the other sites: H)", "what_changes": "the face", "about": "These values are gathered from the members' own records, and the series may have further members that aren't given here. A pair of members is compared in the methods that have both. The methods disagree on it if two put it in opposite orders, each by more than any stated margin, and it's otherwise too close to tell if one is within that margin. Signs are counted likewise. A percentage is null where the mean size is within the margin. Agreement between methods doesn't show that they're right.", "quantities": [{"quantity": "the barrier from the lowest earlier minimum on the surface to the saddle, in eV", "methods_and_checks": ["Plane-wave PAW DFT on slabs in the DFT code, with no zero-point terms. A learned potential proposed the structures, r²SCAN+rVV10 converged them, and any other method is a single point on those. This sort of step hasn't been checked against measurements. Where 17 of our saddles' energies from the gas were set against experiments, mostly for small molecules on silicon and metals, r²SCAN+rVV10 was off by 0.38 eV on average (70% of their mean size), and too low in 16. On the same structures the error was 0.30 eV (55%) in rev-vdW-DF2, 0.28 eV (51%) in RPBE. RPBE has no dispersion term, so can put a state that dispersion binds, as it does a large adsorbed molecule, far too high. The methods' agreement is therefore also counted without it."], "members": [{"member": "(000-1), at a surface N atom, with one top atom in four uncovered", "r²SCAN+rVV10": 1.33, "HSE06-D3(BJ)": 1.42, "rev-vdW-DF2": 1.24, "RPBE": 1.25, "ωB97M-V": 1.55}, {"member": "(0001), at a surface Al atom, with one top atom in four uncovered", "note": "No path was found."}, {"member": "(0001)-2×2 with N adatoms, at a surface N adatom", "note": "Its own record lists a doubt.", "r²SCAN+rVV10": 1.42, "HSE06-D3(BJ)": 1.51, "rev-vdW-DF2": 1.4, "RPBE": 1.47, "ωB97M-V": 1.62}], "agreement": {"margin": 0.03, "all methods but RPBE": {"on_each_member's_sign": {"agree": 2, "disagree": 0}, "on_each_pair's_order": {"agree": 1, "disagree": 0}}, "all methods": {"on_each_member's_sign": {"agree": 2, "disagree": 0}, "on_each_pair's_order": {"agree": 1, "disagree": 0}}, "HSE06-D3(BJ) against r²SCAN+rVV10": {"on_each_member's_sign": {"agree": 2, "disagree": 0}, "on_each_pair's_order": {"agree": 1, "disagree": 0}, "mean_difference": 0.09, "mean_absolute_difference_as_percent_of_the_mean_size": 6.5, "mean_absolute_difference_in_changes_between_members_as_percent_of_their_mean_size": 0.0}, "rev-vdW-DF2 against r²SCAN+rVV10": {"on_each_member's_sign": {"agree": 2, "disagree": 0}, "on_each_pair's_order": {"agree": 1, "disagree": 0}, "mean_difference": -0.055, "mean_absolute_difference_as_percent_of_the_mean_size": 4.0, "mean_absolute_difference_in_changes_between_members_as_percent_of_their_mean_size": 77.8}, "ωB97M-V against r²SCAN+rVV10": {"on_each_member's_sign": {"agree": 2, "disagree": 0}, "on_each_pair's_order": {"agree": 1, "disagree": 0}, "mean_difference": 0.21, "mean_absolute_difference_as_percent_of_the_mean_size": 15.3, "mean_absolute_difference_in_changes_between_members_as_percent_of_their_mean_size": 22.2}, "RPBE against r²SCAN+rVV10": {"on_each_member's_sign": {"agree": 2, "disagree": 0}, "on_each_pair's_order": {"agree": 1, "disagree": 0}, "mean_difference": -0.015, "mean_absolute_difference_as_percent_of_the_mean_size": 4.7, "mean_absolute_difference_in_changes_between_members_as_percent_of_their_mean_size": 144.4}}}, {"quantity": "the largest rise on the whole way from the reactants to the products, any desorption included, in eV", "methods_and_checks": ["Plane-wave PAW DFT on slabs in the DFT code, with no zero-point terms. A learned potential proposed the structures, r²SCAN+rVV10 converged them, and any other method is a single point on those. This sort of step hasn't been checked against measurements. Where 17 of our saddles' energies from the gas were set against experiments, mostly for small molecules on silicon and metals, r²SCAN+rVV10 was off by 0.38 eV on average (70% of their mean size), and too low in 16. On the same structures the error was 0.30 eV (55%) in rev-vdW-DF2, 0.28 eV (51%) in RPBE. RPBE has no dispersion term, so can put a state that dispersion binds, as it does a large adsorbed molecule, far too high. The methods' agreement is therefore also counted without it."], "members": [{"member": "(000-1), at a surface N atom, with one top atom in four uncovered", "r²SCAN+rVV10": 1.33, "HSE06-D3(BJ)": 1.42, "rev-vdW-DF2": 1.24, "RPBE": 1.25, "ωB97M-V": 1.55}, {"member": "(0001), at a surface Al atom, with one top atom in four uncovered", "note": "No path was found."}, {"member": "(0001)-2×2 with N adatoms, at a surface N adatom", "note": "Its own record lists a doubt.", "r²SCAN+rVV10": 1.42, "HSE06-D3(BJ)": 1.51, "rev-vdW-DF2": 1.4, "RPBE": 1.47, "ωB97M-V": 1.62}], "agreement": {"margin": 0.03, "all methods but RPBE": {"on_each_member's_sign": {"agree": 2, "disagree": 0}, "on_each_pair's_order": {"agree": 1, "disagree": 0}}, "all methods": {"on_each_member's_sign": {"agree": 2, "disagree": 0}, "on_each_pair's_order": {"agree": 1, "disagree": 0}}, "HSE06-D3(BJ) against r²SCAN+rVV10": {"on_each_member's_sign": {"agree": 2, "disagree": 0}, "on_each_pair's_order": {"agree": 1, "disagree": 0}, "mean_difference": 0.09, "mean_absolute_difference_as_percent_of_the_mean_size": 6.5, "mean_absolute_difference_in_changes_between_members_as_percent_of_their_mean_size": 0.0}, "rev-vdW-DF2 against r²SCAN+rVV10": {"on_each_member's_sign": {"agree": 2, "disagree": 0}, "on_each_pair's_order": {"agree": 1, "disagree": 0}, "mean_difference": -0.055, "mean_absolute_difference_as_percent_of_the_mean_size": 4.0, "mean_absolute_difference_in_changes_between_members_as_percent_of_their_mean_size": 77.8}, "ωB97M-V against r²SCAN+rVV10": {"on_each_member's_sign": {"agree": 2, "disagree": 0}, "on_each_pair's_order": {"agree": 1, "disagree": 0}, "mean_difference": 0.21, "mean_absolute_difference_as_percent_of_the_mean_size": 15.3, "mean_absolute_difference_in_changes_between_members_as_percent_of_their_mean_size": 22.2}, "RPBE against r²SCAN+rVV10": {"on_each_member's_sign": {"agree": 2, "disagree": 0}, "on_each_pair's_order": {"agree": 1, "disagree": 0}, "mean_difference": -0.015, "mean_absolute_difference_as_percent_of_the_mean_size": 4.7, "mean_absolute_difference_in_changes_between_members_as_percent_of_their_mean_size": 144.4}}}, {"quantity": "the saddle's energy from the gas, in eV", "methods_and_checks": ["Plane-wave PAW DFT on slabs in the DFT code, with no zero-point terms. A learned potential proposed the structures, r²SCAN+rVV10 converged them, and any other method is a single point on those. This sort of step hasn't been checked against measurements. Where 17 of our saddles' energies from the gas were set against experiments, mostly for small molecules on silicon and metals, r²SCAN+rVV10 was off by 0.38 eV on average (70% of their mean size), and too low in 16. On the same structures the error was 0.30 eV (55%) in rev-vdW-DF2, 0.28 eV (51%) in RPBE. RPBE has no dispersion term, so can put a state that dispersion binds, as it does a large adsorbed molecule, far too high. The methods' agreement is therefore also counted without it."], "members": [{"member": "(000-1), at a surface N atom, with one top atom in four uncovered", "r²SCAN+rVV10": -0.43, "HSE06-D3(BJ)": -0.55, "rev-vdW-DF2": -0.28, "RPBE": 0.81, "ωB97M-V": -0.28}, {"member": "(0001), at a surface Al atom, with one top atom in four uncovered", "note": "No path was found."}, {"member": "(0001)-2×2 with N adatoms, at a surface N adatom", "note": "Its own record lists a doubt.", "r²SCAN+rVV10": 0.35, "HSE06-D3(BJ)": 0.27, "rev-vdW-DF2": 0.49, "RPBE": 1.41, "ωB97M-V": 0.54}], "agreement": {"margin": 0.03, "all methods but RPBE": {"on_each_member's_sign": {"agree": 2, "disagree": 0}, "on_each_pair's_order": {"agree": 1, "disagree": 0}}, "all methods": {"on_each_member's_sign": {"agree": 1, "disagree": 1}, "on_each_pair's_order": {"agree": 1, "disagree": 0}}, "HSE06-D3(BJ) against r²SCAN+rVV10": {"on_each_member's_sign": {"agree": 2, "disagree": 0}, "on_each_pair's_order": {"agree": 1, "disagree": 0}, "mean_difference": -0.1, "mean_absolute_difference_as_percent_of_the_mean_size": 25.6, "mean_absolute_difference_in_changes_between_members_as_percent_of_their_mean_size": 5.1}, "rev-vdW-DF2 against r²SCAN+rVV10": {"on_each_member's_sign": {"agree": 2, "disagree": 0}, "on_each_pair's_order": {"agree": 1, "disagree": 0}, "mean_difference": 0.145, "mean_absolute_difference_as_percent_of_the_mean_size": 37.2, "mean_absolute_difference_in_changes_between_members_as_percent_of_their_mean_size": 1.3}, "ωB97M-V against r²SCAN+rVV10": {"on_each_member's_sign": {"agree": 2, "disagree": 0}, "on_each_pair's_order": {"agree": 1, "disagree": 0}, "mean_difference": 0.17, "mean_absolute_difference_as_percent_of_the_mean_size": 43.6, "mean_absolute_difference_in_changes_between_members_as_percent_of_their_mean_size": 5.1}, "RPBE against r²SCAN+rVV10": {"on_each_member's_sign": {"agree": 1, "disagree": 1}, "on_each_pair's_order": {"agree": 1, "disagree": 0}, "mean_difference": 1.15, "mean_absolute_difference_as_percent_of_the_mean_size": 294.9, "mean_absolute_difference_in_changes_between_members_as_percent_of_their_mean_size": 23.1}}}, {"quantity": "the adsorption energy, in eV", "methods_and_checks": ["Plane-wave PAW DFT on slabs in the DFT code, with no zero-point terms. A learned potential proposed the structures, r²SCAN+rVV10 converged them, and any other method is a single point on those. This sort of step hasn't been checked against measurements. Where 17 of our saddles' energies from the gas were set against experiments, mostly for small molecules on silicon and metals, r²SCAN+rVV10 was off by 0.38 eV on average (70% of their mean size), and too low in 16. On the same structures the error was 0.30 eV (55%) in rev-vdW-DF2, 0.28 eV (51%) in RPBE. RPBE has no dispersion term, so can put a state that dispersion binds, as it does a large adsorbed molecule, far too high. The methods' agreement is therefore also counted without it."], "members": [{"member": "(000-1), at a surface N atom, with one top atom in four uncovered", "r²SCAN+rVV10": -1.76, "HSE06-D3(BJ)": -1.97, "rev-vdW-DF2": -1.52, "RPBE": -0.44, "ωB97M-V": -1.83}, {"member": "(0001)-2×2 with N adatoms, at a surface N adatom", "note": "Its own record lists a doubt.", "r²SCAN+rVV10": -1.07, "HSE06-D3(BJ)": -1.24, "rev-vdW-DF2": -0.91, "RPBE": -0.06, "ωB97M-V": -1.08}], "agreement": {"margin": 0.03, "all methods but RPBE": {"on_each_member's_sign": {"agree": 2, "disagree": 0}, "on_each_pair's_order": {"agree": 1, "disagree": 0}}, "all methods": {"on_each_member's_sign": {"agree": 2, "disagree": 0}, "on_each_pair's_order": {"agree": 1, "disagree": 0}}, "HSE06-D3(BJ) against r²SCAN+rVV10": {"on_each_member's_sign": {"agree": 2, "disagree": 0}, "on_each_pair's_order": {"agree": 1, "disagree": 0}, "mean_difference": -0.19, "mean_absolute_difference_as_percent_of_the_mean_size": 13.4, "mean_absolute_difference_in_changes_between_members_as_percent_of_their_mean_size": 5.8}, "rev-vdW-DF2 against r²SCAN+rVV10": {"on_each_member's_sign": {"agree": 2, "disagree": 0}, "on_each_pair's_order": {"agree": 1, "disagree": 0}, "mean_difference": 0.2, "mean_absolute_difference_as_percent_of_the_mean_size": 14.1, "mean_absolute_difference_in_changes_between_members_as_percent_of_their_mean_size": 11.6}, "ωB97M-V against r²SCAN+rVV10": {"on_each_member's_sign": {"agree": 2, "disagree": 0}, "on_each_pair's_order": {"agree": 1, "disagree": 0}, "mean_difference": -0.04, "mean_absolute_difference_as_percent_of_the_mean_size": 2.8, "mean_absolute_difference_in_changes_between_members_as_percent_of_their_mean_size": 8.7}, "RPBE against r²SCAN+rVV10": {"on_each_member's_sign": {"agree": 2, "disagree": 0}, "on_each_pair's_order": {"agree": 1, "disagree": 0}, "mean_difference": 1.17, "mean_absolute_difference_as_percent_of_the_mean_size": 82.3, "mean_absolute_difference_in_changes_between_members_as_percent_of_their_mean_size": 44.9}}}, {"quantity": "the reaction energy, in eV", "methods_and_checks": ["Plane-wave PAW DFT on slabs in the DFT code, with no zero-point terms. A learned potential proposed the structures, r²SCAN+rVV10 converged them, and any other method is a single point on those. This sort of step hasn't been checked against measurements. Where 17 of our saddles' energies from the gas were set against experiments, mostly for small molecules on silicon and metals, r²SCAN+rVV10 was off by 0.38 eV on average (70% of their mean size), and too low in 16. On the same structures the error was 0.30 eV (55%) in rev-vdW-DF2, 0.28 eV (51%) in RPBE. RPBE has no dispersion term, so can put a state that dispersion binds, as it does a large adsorbed molecule, far too high. The methods' agreement is therefore also counted without it."], "members": [{"member": "(000-1), at a surface N atom, with one top atom in four uncovered", "r²SCAN+rVV10": -1.33, "HSE06-D3(BJ)": -1.46, "rev-vdW-DF2": -1.19, "RPBE": -0.53, "ωB97M-V": -1.32}, {"member": "(0001), at a surface Al atom, with one top atom in four uncovered", "note": "Other bonds changed too, so its value isn't this step's."}, {"member": "(0001)-2×2 with N adatoms, at a surface N adatom", "note": "Its own record lists a doubt.", "r²SCAN+rVV10": -0.96, "HSE06-D3(BJ)": -1.06, "rev-vdW-DF2": -0.86, "RPBE": -0.35, "ωB97M-V": -0.91}], "agreement": {"margin": 0.03, "all methods but RPBE": {"on_each_member's_sign": {"agree": 2, "disagree": 0}, "on_each_pair's_order": {"agree": 1, "disagree": 0}}, "all methods": {"on_each_member's_sign": {"agree": 2, "disagree": 0}, "on_each_pair's_order": {"agree": 1, "disagree": 0}}, "HSE06-D3(BJ) against r²SCAN+rVV10": {"on_each_member's_sign": {"agree": 2, "disagree": 0}, "on_each_pair's_order": {"agree": 1, "disagree": 0}, "mean_difference": -0.115, "mean_absolute_difference_as_percent_of_the_mean_size": 10.0, "mean_absolute_difference_in_changes_between_members_as_percent_of_their_mean_size": 8.1}, "rev-vdW-DF2 against r²SCAN+rVV10": {"on_each_member's_sign": {"agree": 2, "disagree": 0}, "on_each_pair's_order": {"agree": 1, "disagree": 0}, "mean_difference": 0.12, "mean_absolute_difference_as_percent_of_the_mean_size": 10.5, "mean_absolute_difference_in_changes_between_members_as_percent_of_their_mean_size": 10.8}, "ωB97M-V against r²SCAN+rVV10": {"on_each_member's_sign": {"agree": 2, "disagree": 0}, "on_each_pair's_order": {"agree": 1, "disagree": 0}, "mean_difference": 0.03, "mean_absolute_difference_as_percent_of_the_mean_size": 2.6, "mean_absolute_difference_in_changes_between_members_as_percent_of_their_mean_size": 10.8}, "RPBE against r²SCAN+rVV10": {"on_each_member's_sign": {"agree": 2, "disagree": 0}, "on_each_pair's_order": {"agree": 1, "disagree": 0}, "mean_difference": 0.705, "mean_absolute_difference_as_percent_of_the_mean_size": 61.6, "mean_absolute_difference_in_changes_between_members_as_percent_of_their_mean_size": 51.4}}}]}